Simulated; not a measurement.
{"formula": "Nd2(C3H2O6)3·6H2O", "space_group": "R32", "property": "electric field gradients and quadrupole couplings", "method": {"name": "r²SCAN+rVV10", "program": "our DFT code", "known_error": "In our tests on 74 crystals, 83 quadrupole couplings of various elements lay typically 10% from the measured ones, and within 25% four times in five, though small ones can be far off."}, "notes": ["The gradients are for atoms at rest. Vzz is the tensor's principal value of largest size. A coupling is the size of eQVzz/h, for the isotope's tabulated quadrupole moment Q (Stone, IAEA, INDC(NDS)-0833, 2021). A site's number counts its element's sites in the structure's order.", "Our tests had no ²H. Where water or a CH₃, NH₃ or NH₄ group turns, a measured coupling is an average, and can be far smaller.", "Any hyperfine field from the 4f moments of Nd is left out.", "The remaining notes are on the crystal's structure and ground state.", "Nd is calculated as trivalent, with its 4f electrons held in the core, so their moment and levels are left out. Its PAW file is pslibrary's, regenerated with an added f projector that was set by agreement with VASP.", "The gap in r²SCAN+rVV10 is usually too narrow, but the 4f levels that are left out, above all Pr's and Tb's, can really lie inside a wide gap, and make the real one narrower still."], "caution": "Some of these results are doubtful; see the notes after them.", "structure": {"cell": {"a": 9.672, "c": 20.684}, "sites": [["Nd", "6c", 0, 0, 0.2307], ["H", "18f", 0.0261, 0.8333, 0.6457], ["H", "18f", 0.089, 0.8424, 0.873], ["H", "18f", 0.0706, 0.5682, 0.7875], ["C", "9d", 0.4637, 0, 0], ["C", "18f", 0.0215, 0.3095, 0.3929], ["O", "18f", 0.0112, 0.8289, 0.1477], ["O", "18f", 0.0362, 0.2727, 0.7608], ["O", "18f", 0.0578, 0.4912, 0.2661], ["O", "18f", 0.0561, 0.8566, 0.3191]], "relaxed_in": "r²SCAN+rVV10", "starting_structure": "a measured one from the Crystallography Open Database"}, "values": {"sites": {"Nd": {"Vzz_1e21_V_per_m2": null}, "H1": {"Vzz_1e21_V_per_m2": 2.48, "asymmetry": 0.2, "isotope": "2H", "quadrupole_coupling_size_MHz": 0.171, "highest_NQR_line_MHz": 0.137}, "H2": {"Vzz_1e21_V_per_m2": 3.76, "asymmetry": 0.12, "isotope": "2H", "quadrupole_coupling_size_MHz": 0.26, "highest_NQR_line_MHz": 0.203}, "H3": {"Vzz_1e21_V_per_m2": 3.18, "asymmetry": 0.15, "isotope": "2H", "quadrupole_coupling_size_MHz": 0.22, "highest_NQR_line_MHz": 0.173}, "C1": {"Vzz_1e21_V_per_m2": -3.3, "asymmetry": 0.81}, "C2": {"Vzz_1e21_V_per_m2": 3.71, "asymmetry": 0.23}, "O1": {"Vzz_1e21_V_per_m2": -14.5, "asymmetry": 0.71, "Vzz_axis": "at 90° to the line to its nearest atom, an H", "isotope": "17O", "quadrupole_coupling_size_MHz": 8.96, "highest_NQR_line_MHz": 2.49}, "O2": {"Vzz_1e21_V_per_m2": -12.5, "asymmetry": 0.61, "Vzz_axis": "at 89° to its shortest bond (to C)", "isotope": "17O", "quadrupole_coupling_size_MHz": 7.74, "highest_NQR_line_MHz": 2.19}, "O3": {"Vzz_1e21_V_per_m2": -11.6, "asymmetry": 0.67, "Vzz_axis": "at 89° to its shortest bond (to C)", "isotope": "17O", "quadrupole_coupling_size_MHz": 7.17, "highest_NQR_line_MHz": 2.0}, "O4": {"Vzz_1e21_V_per_m2": 15.5, "asymmetry": 0.89, "Vzz_axis": "at right angles to c", "isotope": "17O", "quadrupole_coupling_size_MHz": 9.62, "highest_NQR_line_MHz": 2.59}}}, "ground_state": {"method": "r²SCAN+rVV10", "program": "our DFT code", "energy_above_hull_meV_per_atom": 69, "magnetic_order_without_4f_moments": "none"}, "notes_on_the_results": {"notes": ["In 10²¹ V/m², Vzz comes out as −4.51 (asymmetry 0.00) at Nd. That isn't given as a value, since the 4f electrons are frozen as a round shell, which leaves out their own gradient.", "By Löwdin's projections, O1's p orbital along the axis of Vzz holds 1.94 electrons, and the two across it 1.56 each on average; O2's p orbital along the axis of Vzz holds 1.80 electrons, and the two across it 1.51 each on average; O4's p orbital along the axis of Vzz holds 1.34 electrons, and the two across it 1.78 each on average. These counts move charge from anions to cations, so they compare only between sites with like neighbours, and to about 0.03 electron. In our tests such counts followed large changes of a gradient, but not always those of about 10%.", "Where the asymmetry is near 1, Vzz's sign and axis say little."]}, "run_times": {"this_property": ["Our DFT code, r²SCAN+rVV10 single point with electric field gradients (53 atoms, 80 k-points): 21 s on 16 vCPUs (AMD EPYC).", "Our DFT code, r²SCAN+rVV10 single point (53 atoms, 80 k-points): 27 s on 16 vCPUs (AMD EPYC).", "Together these used 13 vCPU-minutes."]}}